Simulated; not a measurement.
{"step": "HCl* → Cl* + H*", "face": "Ru(0001)", "about": "Part of a network of reactions for the thermal atomic layer deposition of Ru on itself. The slab was cut from the crystal at rev-vdW-DF2's lattice (a = 2.711, c = 4.276 Å), and is 6.4 Å thick, with its lowest 50% of atoms held. In rev-vdW-DF2's tests of this slab with Cl, CO and an adatom, a finer k-mesh than the energies' moved an energy of adsorption by up to 0.01 eV (0.5%), a wider cell (where the site was the same) by 0.01 eV (0.6%), and more held layers by 0.07 eV (3.3%), where the percentages are of those energies' mean size.", "method": "Plane-wave PAW DFT in our DFT code. rev-vdW-DF2 made the structures and vibrations, from starts that learned potentials proposed, and r²SCAN+rVV10, optB88-vdW and RPBE are single points on those structures. optB88-vdW is close kin to rev-vdW-DF2, so their agreement shows little, and RPBE has no dispersion, so it binds large fragments too weakly. A star marks what is adsorbed. Each fragment is alone in its cell on a clean face, where a film that grows is crowded and rough. Energies are electronic, with no zero-point energy unless they say so. The slab is Ru64, with its lowest 32 atoms held, in a cell of 1.02 nm² by 25 Å, with a dipole correction. Its k-mesh is 2×2 shifted for structures and 3×3 shifted for energies, which are extrapolated from a Gaussian smearing of 0.2 eV. Each energy had a search for lower electronic states. rev-vdW-DF2's also tested for a magnet, and the other methods have spin only where it found one. Wavenumbers are with the slab held still, so by the reduced mass the stretch of a bond to one of its atoms is too low, by up to about half where that atom is much the lighter. Reactants and products are each at their lowest found, and apart, from runs that aren't among those timed here. Free molecules and solids were relaxed in rev-vdW-DF2 too, in cells and meshes of their own, and each method has one cutoff for them and the slab. Atoms count as bonded within 1.22 times the sum of their covalent radii plus 0.1 Å, and hollows of different stacking aren't told apart.", "search": "The learned potential PET-MAD began 18 scans and 40 guesses with the bonds half made, and refined the lowest, which it also tried at 24 other places. Another learned potential climbed from 32 copies of the lowest tops. DFT tried 3 of the lowest paths, and a lower one may exist. Moves between sites and conformers are taken to be faster than the step. One calculator jumped between all these structures, which is the likely cause of any warning on its trajectory's energy.", "known_errors": ["Against 15 barriers of small molecules on Ru, Rh, Ir and NiAl, derived from measurements (three are those of functionals that match molecular beams, one of them RPBE), the mean absolute error was 0.41 eV (46% of the mean size) in rev-vdW-DF2, 0.50 (55%) in r²SCAN+rVV10, 0.35 (39%) in optB88-vdW and 0.16 (18%) in RPBE. On average rev-vdW-DF2 put the 7 from the gas 0.56 eV (77%) too low, the 5 splittings on the surface 0.29 eV (31%) too low and the 3 recombinations 0.28 eV (22%) too high. In rev-vdW-DF2, 29 differences between them of over 0.2 eV (0.87 on average) were 58% off, and 86% had the right sign. So rev-vdW-DF2 missed our pass mark (0.2 eV and 25%, with differences under 50% off and 85% right in sign). RPBE met it. Trends between faces are barely tested. No measured case had a halogen, a precursor or a large ligand, or was on Mo or a silicide.", "A random 162 steps were searched again on PET-MAD alone, about three times as hard and from another seed. In rev-vdW-DF2 its top was over 0.1 eV lower (about 14% of a typical barrier) in 24, and that much higher in 11. Only 10 of the lower ones were converged saddles that lead to the products, and those were at most 0.5 eV lower.", "As a test of the program alone, VASP made r²SCAN+rVV10 single points on the same structures for 1099 steps of smaller fragments without spin. Its barriers differed from our DFT code's by a mean 0.004 eV (0.6% of their mean size), and by at most 0.03."], "outcome": "In DFT a rough band between a minimum of the reactants and one of the products showed no saddle above both, so the top is the highest minimum on it.", "top_above_the_reactants_eV": {"rev-vdW-DF2": 0.14, "r²SCAN+rVV10": 0.19, "optB88-vdW": 0.12, "RPBE": -0.08, "range": "0.27 eV, 204% of their mean size (0.07 eV without RPBE)"}, "top_above_the_free_molecule_eV": {"rev-vdW-DF2": -0.22, "r²SCAN+rVV10": -0.28, "optB88-vdW": -0.25, "RPBE": 0.04, "range": "0.32 eV, 162% of their mean size (0.06 eV without RPBE)", "signs": "differ, but only by RPBE's"}, "reaction_energy_eV": {"rev-vdW-DF2": -2.01, "r²SCAN+rVV10": -2.18, "optB88-vdW": -1.92, "RPBE": -1.79, "range": "0.39 eV, 20% of their mean size (0.26 eV without RPBE)", "signs": "agree"}, "rates": {"about": "By transition-state theory, at kT/h over the highest in free energy of the top and the two sides, with no tunnelling, diffusion or count of equivalent paths. Where two fragments meet, a constant is per site, and is to be multiplied by both coverages. The adsorbate's atoms vibrate harmonically on a rigid slab, with imaginary modes and those under 50 cm⁻¹ raised to that, which understates the entropy of what is loosely bound.", "°C": [200, 300, 400], "forward": {"rev-vdW-DF2_zero_point_change_to_the_top_eV": -0.03, "rev-vdW-DF2_prefactor_over_the_top_at_300_°C_per_s": "1.9e+13", "log10_rate_constant_per_s": {"rev-vdW-DF2": [12.0, 12.3, 12.5], "r²SCAN+rVV10": [11.5, 11.9, 12.1], "optB88-vdW": [12.3, 12.5, 12.7], "RPBE": [13.0, 13.1, 13.1], "range": [1.5, 1.2, 1.0], "range_without_RPBE": [0.8, 0.6, 0.6]}}, "backward": {"rev-vdW-DF2_zero_point_change_to_the_top_eV": -0.02, "rev-vdW-DF2_prefactor_over_the_top_at_300_°C_per_s": "9.1e+14", "log10_rate_constant_per_s": {"rev-vdW-DF2": [-7.9, -3.8, -0.8], "r²SCAN+rVV10": [-10.3, -5.7, -2.5], "optB88-vdW": [-6.7, -2.8, 0.0], "RPBE": [-4.5, -1.0, 1.5], "range": [5.8, 4.7, 4.0], "range_without_RPBE": [3.6, 2.9, 2.5]}}, "from_the_gas": {"about": "Of an ideal gas that is trapped at every collision, and then either leaves or takes this step, on 15 sites a nm².", "collisions_per_site_and_s_at_10_Pa": [13000.0, 12000.0, 11000.0], "log10_chance_per_collision": {"rev-vdW-DF2": [0.0, 0.0, 0.0], "r²SCAN+rVV10": [0.0, 0.0, 0.0], "optB88-vdW": [0.0, 0.0, 0.0], "RPBE": [-2.8, -2.3, -1.9], "range": [2.8, 2.3, 1.9], "range_without_RPBE": [0.0, 0.0, 0.0]}}}, "in_rev-vdW-DF2": {"apart": {"HCl*": "Cl to 1 Ru", "Cl*": "Cl to 3 Ru", "H*": "H to 3 Ru"}, "along_the_path": {"before": {"eV_against_the_top_on_the_structures_mesh": 0.0, "parting_Cl1–H2_Å": 1.33, "bonded": "no bond to the slab"}, "top": {"eV_against_the_top_on_the_structures_mesh": 0.0, "parting_Cl1–H2_Å": 1.33, "bonded": "no bond to the slab"}, "after": {"eV_against_the_top_on_the_structures_mesh": -2.03, "parting_Cl1–H2_Å": 3.33, "bonded": "Cl to 3 Ru; H to 3 Ru"}}, "at_the_top": {"bonds_to_the_slab_Å": "none, and the nearest contact is 2.60 Å", "own_bonds_Å": {"Cl1–H2": 1.33}, "bader_charge_e": -0.11, "bader_charges_e": {"Cl1": -0.33, "H2": 0.22}, "work_function_eV": {"clean": 5.3, "with_it": 5.64}, "largest_move_of_a_slab_atom_Å": 0.01, "wavenumbers_cm-1": "12i 6 54 231 234 2224", "structure_Å": "Cl1 0.00 0.00 3.42; H2 -0.10 0.04 2.09"}}, "notes": ["In RPBE the reactant lies above the free molecule at this structure, so that method's rates here mean little.", "No barrier was sought between the gas and its adsorbed state.", "In RPBE the top lies below the reactants or the products, so the barrier is only the rise to the higher of those."], "run_times": ["a search for a fragment's poses with the learned potential PET-MAD (66 atoms): 140 s on 16 vCPUs (AMD EPYC).", "a search for a step's saddles with the learned potential PET-MAD (66 atoms): 926 s on 16 vCPUs (AMD EPYC).", "rev-vdW-DF2 search for a saddle and its ends in our DFT code, with the learned potential PET-MAD choosing the steps (66 atoms): 1,993 s on 16 vCPUs (AMD EPYC).", "rev-vdW-DF2 relaxation of a slab in our DFT code (64 atoms): 29 s on 16 vCPUs (AMD EPYC).", "rev-vdW-DF2 single point on a slab in our DFT code, with a search for lower electronic states, 3 runs (64 to 66 atoms): 18 to 463 s each on 16 vCPUs (AMD EPYC).", "r²SCAN+rVV10 single point on a slab in our DFT code, with a search for lower electronic states, 2 runs (64 to 66 atoms): 115 to 251 s each on 16 vCPUs (AMD EPYC).", "optB88-vdW single point on a slab in our DFT code, with a search for lower electronic states, 2 runs (64 to 66 atoms): 35 to 92 s each on 16 vCPUs (AMD EPYC).", "RPBE single point on a slab in our DFT code, with a search for lower electronic states, 2 runs (64 to 66 atoms): 31 to 62 s each on 16 vCPUs (AMD EPYC).", "searches for saddles and their ends with a learned potential, and not DFT (66 atoms): 23 s on one shared H100.", "rev-vdW-DF2 force constants of an adsorbate by finite differences in our DFT code (66 atoms): 277 s on 16 vCPUs (AMD EPYC)."]}